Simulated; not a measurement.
{"defect": "O in place of N", "passivant": "H", "place": "3.4 Å into the Al₀.₂₅Ga₀.₇₅N from interface 1, the Ga face, (0001), of GaN under Al₀.₂₅Ga₀.₇₅N", "stack": "Al₀.₂₅Ga₀.₇₅N on GaN(0001)", "series": ["H beside an impurity on one N site of Al₀.₂₅Ga₀.₇₅N (at N193) in a stack of Al₀.₂₅Ga₀.₇₅N on GaN(0001), by the impurity"], "model": "The clean cell has 320 atoms and is 12.7 × 11.0 Å in the plane. It repeats 13 Å of GaN and 13 Å of Al₀.₂₅Ga₀.₇₅N, with no vacuum. The cell is a coherent (0001) superlattice of 13 Å of GaN and 13 Å of Al₀.₂₅Ga₀.₇₅N, with GaN's r²SCAN lattice constant in the plane (a = 3.184 Å). The Al₀.₂₅Ga₀.₇₅N is stretched by 0.7%. An alloy is ordered, so that each site's four neighbours have their sublattice's mean composition, and its band edges differ somewhat from a random one's. The stack has no carriers to screen its interfaces' polarisation charges, so each layer has a field, and there is no electron gas. It was built from the ideal lattices, and r²SCAN relaxed its atoms and its period.", "method": "Plane-wave PAW DFT in our DFT code, with waves that fade out about a cutoff of 510 eV and end at 561, the one k-point (¼, ¼, ¼) and 0.01 eV of Gaussian smearing. The meta-GGA r²SCAN and the screened hybrid HSE06 each relaxed all the atoms, at a fixed lattice. The learned potential PET-MAD, which knows no charge, relaxed 52 starts of the bare defect and 90 with the passivant, and proposed their forms. Rough neutral single points, and then the relaxed states' orbitals, suggested which charges could be stable with the Fermi level between about -0.2 and 3.5 eV on HSE06's scale below. No charge past ±4 was tried, nor past ±2 in a cell that differs from the clean one only by an O atom or an added H. r²SCAN relaxed the likeliest forms, and any that were built by rule, with the charge +1 or 0 when bare and +2, +1 or 0 with the passivant. In each charge that the bare defect or the passivated one held, it also relaxed any new form among the lowest two that another learned potential found from those forms and 32 or more distortions. For the bare and the passivated defect that search had two rounds, whose starts and forms are counted together, repeats included. The second had more and other distortions, and handed up to twice as many forms to r²SCAN. HSE06 relaxed the lowest of them, and further starts. Each charge's lowest state was then solved again with a free spin and a search for lower electronic states. A charge counts only if it stays at the defect, and its periodic images are removed by this study's own solution of Komsa and Pasquarello's model for layered dielectrics. The single points are only of the charges that HSE06 holds. So small a cell can't show a shallow level. A layer's band edges are calculated apart, in the same functional on a k-mesh, and lined up by the potential at its inner atoms. They are the bulk material's, and lack a thin layer's confinement, though a monolayer's are those of the lone sheet. A crystal's have r²SCAN's shift from spin–orbit coupling, which nothing else has, and a glass's lie in the tails of its bands. No energy has vibrations or temperature.", "known_errors": "Against 10 measured activation energies of H₂'s reaction with dangling bonds and of the H's loss, with zero-point terms, HSE06 was 0.35 eV off on average (16% of their size). That missed our marks, but beat predicting no change between like cases. The others' mean misses were: HISS 0.36 eV (17%), r²SCAN 0.39 eV (18%). At the Si and Ge of a channel, its barriers counted from H₂ in the gas were on average 0.33 eV too low (21%), and its energies to free an H atom 0.48 eV too high (18%). Some of the measured barriers count from H₂ dissolved in the oxide, which could move that first error by 0.1 eV (6%) either way. Those are all in Si, SiGe, SiC or SiO₂, and no other material's, passivant's or step's energy was checked. r²SCAN's anharmonic X–H stretches were on average 2.6% from 12 measured ones, some of them on free surfaces. That failed our check, as it did no better between like cases than predicting no change. Against 10 measured levels of dangling bonds at Si and SiC under SiO₂, HSE06 was 0.58 eV off on average (28% of the gap). That failed our check, as it did no better between like cases than predicting no change. On Si its +1/0 levels were on average 0.31 eV too low (28%), and its 0/−1 levels 0.13 eV too high (12%). On SiC those of a C adatom over a second-layer C, which may not be the measured centre, were 2.01 eV too high (62%). Against 46 measured levels of main-group defects in bulk crystals, placed in the middle of such stacks' channels, HSE06 gave a value for 43, and was 0.13 eV off on average (7% of the gap). That missed our marks, but beat predicting no change between like cases. Against 24 measured levels of transition metals placed likewise, HSE06 was 0.18 eV off on average (13% of the gap). That passed our check. Against 7 measured valence offsets of heterojunctions, HSE06 was 0.12 eV off on average (23% of their size). That missed our marks, but beat predicting no change between like cases. HSE06's isotropic hyperfine couplings were a median of 22% from 9 measured ones. That missed our marks, but beat predicting no change between like cases. A 4×4 k-mesh moved r²SCAN's formation energies of seven defects by up to 0.03 eV (about 1%) in a stack on Si that is 12 Å wide, and a Si vacancy's by 0.18 eV (about 5%) in one of 11 Å. The search for forms had one round unless the method says two, and it can miss a lower one, above all in a glass. After one round, a harder search put some charge over 0.1 eV lower in r²SCAN in 18 of 70 random defects, by 0.55 eV on average (19% of those formation energies) and up to 1.3. After two, a third round did so in 8 of 50 others, by 0.47 eV on average (23% of those formation energies) and up to 1.0. A state with fewer than two unpaired electrons had our DFT code's light search for lower electronic states, and its standard one lowered none of 180 such states. In 139 defects, VASP's r²SCAN levels on the same structures differed by 0.02 eV on average (0.8% of the first layer's HSE06 gap). In 73 cases drawn at random, a wider search from another seed found a passivated form over 0.1 eV lower in r²SCAN for 21, by up to 3.44 eV (74% of its binding energy). In 69 cases, VASP's r²SCAN binding energy on the same structures differed by 0.03 eV on average (0.5%).", "notes": ["The lone interstitial: In HSE06's charge +1 it brings the new bonds N166–Ga214, Ga214–H321 and N230–H321. In HSE06's charge −1 it brings the new bonds Al210–H321, Ga214–H321 and Ga218–H321.", "Bare: None of the other charges that were tried gave HSE06 a deep level in that range. This cell can't show a shallow level.", "With the passivant: In charge +2 it lies 1.8 Å into the Al₀.₂₅Ga₀.₇₅N from interface 1, the Ga face, (0001), of GaN under Al₀.₂₅Ga₀.₇₅N.", "With the passivant: At a level outside the gap of GaN, one of the two charges would in time give its carrier to those bands. It stays at the defect here, since this thin cell's gap is wider or its own atoms hold it."], "conventions": "Edges, levels and orbitals count from each functional's own valence edge of GaN, where that layer comes nearest to the bare defect, though a lone interstitial inside that layer counts from the edge at its own place. A built-in field makes that edge vary with depth, which moves any energy that changes the charge. A binding energy is what it takes to remove the passivant, and a reaction energy is negative where passivation gives energy off. An energy at an edge or at mid-gap has the Fermi level there in GaN, and each defect in its lowest held charge. Atoms keep their numbers in the clean stack, added ones follow those, and z runs across the layers. Each near atom is at its periodic image nearest the defect, so a bond may cross the cell's edge. An IAO charge is an atom's charge in our DFT code's intrinsic atomic orbitals.", "band_edges_eV": {"HSE06": {"GaN": {"valence": 0.0, "conduction": 3.21}, "Al₀.₂₅Ga₀.₇₅N": {"valence": -0.18, "conduction": 3.53}}, "HISS": {"GaN": {"valence": 0.0, "conduction": 4.06}, "Al₀.₂₅Ga₀.₇₅N": {"valence": -0.21, "conduction": 4.39}}, "TASK": {"GaN": {"valence": 0.0, "conduction": 3.11}, "Al₀.₂₅Ga₀.₇₅N": {"conduction": 3.49}}, "r²SCAN": {"GaN": {"valence": 0.0, "conduction": 2.36}, "Al₀.₂₅Ga₀.₇₅N": {"valence": -0.18, "conduction": 2.71}}, "G₀W₀ from HSE06, in the bulk crystal, on HSE06's scale, with no like correction to the defect's levels": {"known_error": "G₀W₀'s edges aren't shown to be better than the hybrids'. It has no vertex terms or vibrations, its gap of Si is 1.41 eV, or 26% over the 1.12 measured at room temperature, and a start from r²SCAN made seven crystals' gaps 6 to 15% narrower.", "GaN": {"valence": -0.8, "conduction": 3.11}, "Al₀.₂₅Ga₀.₇₅N": {"valence": -1.01, "conduction": 3.47}}}, "binding_energy_eV": {"against a free H atom": {"with both in charge +1": {"HSE06": -0.6, "HISS": -0.61, "r²SCAN": -0.5}, "at the valence edge": {"HSE06": 2.76, "HISS": 3.21, "r²SCAN": 2.22}, "at the conduction edge": {"HSE06": 1.1, "HISS": 1.47, "r²SCAN": 0.9}}, "against interstitial H, as found at one place 5.0 Å into the Al₀.₂₅Ga₀.₇₅N": {"at the conduction edge, where HSE06 gives that the charge −1": {"HSE06": 0.59, "r²SCAN": 0.56}}}, "reaction_energy_at_mid-gap_eV": {"exchanging atoms with H₂ molecules": {"HSE06": 1.11, "HISS": 1.08, "r²SCAN": 1.3}}, "effect on the gap of GaN": {"bare, it has the charge +1 across the gap, as a fixed charge or an ionised donor; with the passivant, it has a deep level in the gap": ["HSE06", "HISS", "TASK", "r²SCAN"]}, "lowest_held_charges_as_the_Fermi_level_rises_through_that_gap": {"bare": {"HSE06": ["+1"], "HISS": ["+1"], "TASK": ["+1"], "r²SCAN": ["+1"]}, "passivated": {"HSE06": ["+2", "0"], "HISS": ["+2", "0"], "TASK": ["+2", "0"], "r²SCAN": ["+2", "0"]}}, "charge_transition_levels_eV": {"bare": "No deep level was found.", "passivated": {"+2/+1, which are never the lowest together in HSE06": {"HSE06": 3.35, "HISS": 3.81, "TASK": 3.13, "r²SCAN": 2.72}, "+2/0": {"HSE06": 2.43, "HISS": 2.9, "TASK": 2.01, "r²SCAN": 1.84}, "+1/0, which are never the lowest together in HSE06": {"HSE06": 1.52, "HISS": 1.98, "TASK": 0.9, "r²SCAN": 0.97}}}, "agreement_of_the_functionals": {"spread_of_the_binding_energy_at_mid-gap": "0.14 eV, or 12% of HSE06's binding energy", "all_give_the_reaction_with_the_elements_one_sign": true}, "bare_at_mid-gap_in_HSE06": [{"charge": "+1", "net_spin_moment_mu_B": 0, "atoms": [{"atom": "O321", "bonds_angstrom": {"Al177": 1.905, "Ga221": 2.057, "Ga217": 2.057, "Ga213": 2.059}, "bond_angles_degrees": [107.9, 108.0, 108.0, 110.9, 111.0, 111.0], "iao_charge": -0.74}], "new_bonds_angstrom": {"Al177–O321": 1.91, "Ga213–O321": 2.06, "Ga217–O321": 2.06, "Ga221–O321": 2.06}, "largest_move_of_a_host_atom_angstrom": {"within 5 Å": 0.1, "beyond": 0.01}, "included_correction_for_periodic_images_eV": 0.1}], "passivated_in_HSE06": [{"charge": "+2", "net_spin_moment_mu_B": 0, "atoms": [{"atom": "O321", "bonds_angstrom": {"Al177": 1.898, "Ga217": 2.062, "Ga213": 2.062, "Ga221": 2.067}, "bond_angles_degrees": [107.2, 107.3, 107.9, 110.9, 111.6, 111.6], "iao_charge": -0.74}, {"atom": "H322", "bonds_angstrom": {"N161": 1.004, "Ga145": 1.945}, "bond_angles_degrees": [177.3], "iao_charge": 0.24}, {"atom": "Ga145", "bonds_angstrom": {"N141": 1.882, "N137": 1.883, "N133": 1.883, "H322": 1.945}, "bond_angles_degrees": [86.6, 88.1, 88.1, 119.8, 119.8, 119.9], "iao_charge": 0.86, "iao_charge_in_the_clean_stack": 0.85}, {"atom": "N161", "bonds_angstrom": {"H322": 1.004, "Ga181": 1.948, "Ga185": 1.948, "Ga189": 1.956}, "bond_angles_degrees": [102.1, 104.1, 104.1, 114.6, 114.6, 115.0], "iao_charge": -0.8, "iao_charge_in_the_clean_stack": -0.86}], "new_bonds_angstrom": {"Ga145–H322": 1.94, "N161–H322": 1.0, "Al177–O321": 1.9, "Ga213–O321": 2.06, "Ga217–O321": 2.06, "Ga221–O321": 2.07}, "broken_bonds_angstrom": {"Ga145–N161": 2.95}, "largest_move_of_a_host_atom_angstrom": {"within 5 Å": 0.76, "beyond": 0.04}, "included_correction_for_periodic_images_eV": 0.3, "near_atoms_angstrom": {"O321": [-0.69, -0.4, 0.49], "Al177": [-0.69, -0.4, -1.41], "Ga221": [0.98, -1.36, 1.23], "Ga217": [-0.68, 1.52, 1.25], "N173": [0.87, -1.29, -1.96], "N169": [-0.69, 1.4, -1.96], "N206": [0.93, 2.33, 0.59], "N202": [2.49, -0.36, 0.59], "Ga186": [2.5, -0.39, -1.37], "Ga190": [0.92, 2.36, -1.37], "Ga213": [-2.35, -1.37, 1.25], "Al210": [2.5, 1.44, 1.21], "N165": [-2.25, -1.3, -1.96], "N162": [2.5, 1.44, -2.0], "N237": [0.86, -1.29, 3.15], "Ga181": [-2.24, 2.39, -1.31], "N207": [-2.24, -3.17, 0.59], "N201": [-3.86, -0.37, 0.63], "N229": [-2.24, -1.3, 3.16], "Ga185": [-3.88, -0.45, -1.31], "N161": [-3.88, 1.44, -1.76], "H322": [-3.9, 1.46, -2.76], "N133": [-2.24, 2.38, -4.63], "N137": [-3.87, -0.44, -4.63], "Ga189": [-5.52, 2.39, -1.3], "Ga145": [-3.87, 1.44, -4.71], "N141": [-5.5, 2.38, -4.63]}}, {"charge": "+1", "net_spin_moment_mu_B": 1, "atoms": [{"atom": "O321", "bonds_angstrom": {"Al177": 1.816, "Ga213": 1.925, "Ga217": 1.931}, "bond_angles_degrees": [116.8, 120.8, 122.2], "iao_charge": -0.77}, {"atom": "H322", "bonds_angstrom": {"N201": 1.006}, "iao_charge": 0.25}, {"atom": "N201", "bonds_angstrom": {"H322": 1.006, "Al209": 1.901, "Ga222": 1.953, "Ga185": 1.967}, "bond_angles_degrees": [101.7, 104.6, 105.2, 112.0, 114.3, 117.1], "iao_charge": -0.84, "iao_charge_in_the_clean_stack": -0.91}, {"atom": "Ga213", "bonds_angstrom": {"N207": 1.905, "N229": 1.91, "O321": 1.925, "Ga221": 2.583}, "bond_angles_degrees": [68.5, 110.8, 111.5, 115.8, 119.6, 119.7], "iao_charge": 0.7, "iao_charge_in_the_clean_stack": 0.85}], "new_bonds_angstrom": {"Al177–O321": 1.82, "N201–H322": 1.01, "Ga213–Ga221": 2.58, "Ga213–O321": 1.92, "Ga217–O321": 1.93}, "broken_bonds_angstrom": {"N201–Ga213": 3.03}, "largest_move_of_a_host_atom_angstrom": {"within 5 Å": 0.82, "beyond": 0.09}, "hirshfeld_spins": {"Ga213": 0.24, "Ga221": 0.17, "O321": 0.12, "N199": 0.09}, "hyperfine_couplings_MHz": [{"atom": "Ga213", "isotope": "Ga-69", "isotropic": 1340.4, "principal_values": [1257.1, 1258.8, 1505.2]}, {"atom": "Ga221", "isotope": "Ga-69", "isotropic": 500.5, "principal_values": [438.5, 443.8, 619.1]}, {"atom": "O321", "isotope": "O-17", "isotropic": -136.6, "principal_values": [-177.8, -116.0, -115.9]}, {"atom": "N199", "isotope": "N-14", "isotropic": 30.9, "principal_values": [26.0, 26.1, 40.6]}], "localised_orbitals": [{"eV": 1.4, "spin": "up", "filling": 1.0, "share_on_the_near_atoms": 0.64, "largest_shares": {"Ga213": 0.23, "Ga221": 0.16, "O321": 0.12, "N199": 0.1}}, {"eV": 3.06, "spin": "down", "filling": 0.0, "share_on_the_near_atoms": 0.6, "largest_shares": {"Ga213": 0.2, "Ga221": 0.15, "O321": 0.11, "N237": 0.07}}], "included_correction_for_periodic_images_eV": 0.09}, {"charge": "0", "net_spin_moment_mu_B": 0, "atoms": [{"atom": "O321", "bonds_angstrom": {"Ga213": 1.944, "Al177": 1.993, "Ga221": 2.049, "Ga217": 2.049}, "bond_angles_degrees": [102.7, 102.8, 106.5, 113.2, 113.3, 117.1], "iao_charge": -0.72}, {"atom": "H322", "bonds_angstrom": {"Al177": 1.698}, "iao_charge": -0.28}], "new_bonds_angstrom": {"Al177–O321": 1.99, "Al177–H322": 1.7, "Ga213–O321": 1.94, "Ga217–O321": 2.05, "Ga221–O321": 2.05}, "largest_move_of_a_host_atom_angstrom": {"within 5 Å": 0.18, "beyond": 0.03}, "localised_orbitals": [{"eV": 0.74, "spin": "both", "filling": 1.0, "share_on_the_near_atoms": 0.8, "largest_shares": {"H322": 0.37, "N169": 0.09, "N173": 0.09}}], "included_correction_for_periodic_images_eV": -0.01}], "hydrogen's_vibrations_in_r²SCAN": {"charge": "+2", "harmonic_modes_of_its_H_with_all_other_atoms_held_per_cm": [586, 592, 3494], "their_zero_point_energy_eV": {"H": 0.29, "D": 0.205}}, "higher_forms_with_the_passivant": {"charge +2": {"HSE06": [{"eV_higher": 0.17, "net_spin_moment_mu_B": 0, "new_bonds_angstrom": {"N137–Ga185": 2.33, "Al177–O321": 1.9, "N201–H322": 1.0, "Ga213–O321": 2.03, "Ga217–O321": 2.07, "Ga221–O321": 2.08}, "broken_bonds_angstrom": {"Ga185–N201": 2.96}}], "r²SCAN": [{"eV_higher": 0.16, "net_spin_moment_mu_B": 0, "new_bonds_angstrom": {"N137–Ga185": 2.35, "Al177–O321": 1.9, "Ga185–H322": 1.93, "N201–H322": 1.01, "Ga213–O321": 2.03, "Ga217–O321": 2.08, "Ga221–O321": 2.08}, "broken_bonds_angstrom": {"Ga185–N201": 2.94}}, {"eV_higher": 0.37, "net_spin_moment_mu_B": 0, "new_bonds_angstrom": {"Al177–O321": 1.91, "N201–H322": 1.01, "Ga213–O321": 2.0, "Ga217–O321": 2.08, "Ga221–O321": 2.04, "Ga222–H322": 1.87}, "broken_bonds_angstrom": {"N201–Ga222": 2.82}}, {"eV_higher": 0.4, "net_spin_moment_mu_B": 0, "new_bonds_angstrom": {"Al177–O321": 1.91, "N206–H322": 1.02, "Ga213–O321": 2.06, "Ga215–H322": 1.87, "Ga217–O321": 2.0, "Ga221–O321": 2.07}, "broken_bonds_angstrom": {"N206–Ga215": 2.81}}, {"eV_higher": 0.48, "net_spin_moment_mu_B": 0, "new_bonds_angstrom": {"N173–H322": 1.03, "Al177–O321": 1.89, "Ga213–O321": 2.07, "Ga217–O321": 2.07, "Ga221–O321": 2.09}}, {"eV_higher": 1.14, "net_spin_moment_mu_B": 0, "new_bonds_angstrom": {"Al177–O321": 1.95, "Ga217–O321": 2.18, "O321–H322": 0.99}}]}, "charge +1": {"HSE06": [{"eV_higher": 0.06, "net_spin_moment_mu_B": 1, "new_bonds_angstrom": {"Al177–O321": 1.89, "N201–H322": 1.05, "Ga213–O321": 2.1, "Ga213–H322": 1.78, "Ga217–O321": 2.04, "Ga221–O321": 1.99}, "broken_bonds_angstrom": {"N201–Ga213": 2.8}}], "r²SCAN": [{"eV_higher": 0.08, "net_spin_moment_mu_B": 1, "new_bonds_angstrom": {"Al177–O321": 1.93, "Ga213–O321": 2.08, "Ga217–O321": 2.08, "Ga221–O321": 2.02}}]}, "charge 0": {"r²SCAN": [{"eV_higher": 0.68, "net_spin_moment_mu_B": 0, "new_bonds_angstrom": {"Al177–O321": 1.78, "N201–H322": 1.01, "Ga213–Ga221": 2.36, "Ga213–O321": 1.93, "Ga217–O321": 1.9}, "broken_bonds_angstrom": {"N201–Ga213": 3.09}}]}}, "run_times": ["r²SCAN relaxation in our DFT code, 21 runs (320 to 321 atoms): 90 to 463 s each on 16 vCPUs (AMD EPYC, Intel Xeon).", "search of the defect's forms with the learned potential PET-MAD, 6 runs (320 to 321 atoms): 151 to 734 s each on 16 vCPUs (AMD EPYC, Intel Xeon).", "r²SCAN single point with a search for lower states in our DFT code, 4 runs (320 to 321 atoms): 120 to 229 s each on 32 vCPUs (AMD EPYC, Intel Xeon).", "r²SCAN rough single points on the proposed forms in our DFT code, 17 runs (320 to 321 atoms): 144 to 364 s each on 16 vCPUs (AMD EPYC, AMD EPYC 9755, Intel Xeon, Intel Xeon Platinum 8488C).", "r²SCAN relaxation in our DFT code, 34 runs (320 to 321 atoms): 11 to 27 s each on one H100.", "relaxations with a learned potential, and not DFT, 15 runs (320 to 321 atoms): 9 to 19 s each on one shared H100.", "r²SCAN single point with a search for lower states in our DFT code, 6 runs (320 to 321 atoms): 15 to 25 s each on one H100.", "HSE06 relaxation in our DFT code (320 atoms): 226 s on 32 vCPUs (AMD EPYC).", "HSE06 single point with a search for lower states in our DFT code, 4 runs (320 to 321 atoms): 48 to 52 s each on one H200.", "HSE06 relaxation in our DFT code, 9 runs (320 to 321 atoms): 19 to 33 s each on one H100.", "HSE06 single point with a search for lower states in our DFT code, 4 runs (320 to 321 atoms): 52 to 65 s each on one H100.", "HISS single point with a search for lower states in our DFT code, 4 runs (320 to 321 atoms): 66 to 75 s each on one H100.", "HISS single point with a search for lower states in our DFT code (320 atoms): 78 s on one H200.", "TASK single point with a search for lower states in our DFT code, 4 runs (320 to 321 atoms): 15 to 22 s each on one H100.", "TASK single point with a search for lower states in our DFT code (320 atoms): 158 s on 32 vCPUs (AMD EPYC).", "r²SCAN displacements of hydrogen in our DFT code (321 atoms): 523 s on 16 vCPUs (AMD EPYC 9755).", "r²SCAN relaxation in our DFT code, 7 runs (321 atoms): 126 to 360 s each on 32 vCPUs (AMD EPYC, Intel Xeon).", "HSE06 relaxation in our DFT code, 6 runs (321 atoms): 16 to 29 s each on one H200."]}